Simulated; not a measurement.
{"formula": "Ca4Nb2O9", "space_group": "P2_1/c", "property": "point defect", "of": {"defect": "W on Nb's site", "site": ["Nb", "4e", 0.3301, 0.5082, 0.1621]}, "method": {"name": "DD-RSH-CAM supercell at one k-point, with the atoms held where r²SCAN left them after a search in PBEsol, and corrected for its size", "program": "VASP 6.6.1, with our DFT code for the band gap and the permittivities, and pydefect 0.10.1 for the correction", "known_error": "Seventeen donors' levels were 0.19 eV from measured ones on average, but the six deeper than 0.1 eV were 0.4 off and the worst 1.7."}, "notes": ["Where W has a partly filled d or f shell, its levels are less sure, since its structures and spins are r²SCAN's, and a hybrid too can misplace such a shell.", "Each charge's spin was chosen in PBEsol, at a k-point that splits degenerate levels, so a higher one may be the true one. Only the nearest neighbours are listed, so longer bonds may be left out.", "The remaining notes are on the crystal's structure and ground state.", "In a wide-gap oxide of Ti, V, Nb, Ta, Mo or W, the gap in r²SCAN is typically 0 to 15% below the measured edge of absorption, by our tests."], "caution": "Some of these results are doubtful; see the notes after them.", "values": {"host_band_gap_eV": 6.25, "stable_charges": [1, 0, -1, -2], "transition_levels": [{"charges": "+1/0", "above_valence_band_eV": 4.61, "below_conduction_band_eV": 1.64}, {"charges": "0/-1", "above_valence_band_eV": 5.57, "below_conduction_band_eV": 0.68}, {"charges": "-1/-2", "above_valence_band_eV": 5.63, "below_conduction_band_eV": 0.62}]}, "structure": {"cell": {"a": 9.82, "b": 5.522, "c": 17.049, "beta": 123.98}, "sites": [["Ca", "2a", 0, 0, 0], ["Ca", "2d", 0.5, 0, 0.5], ["Ca", "4e", 0.0449, 0.0204, 0.3917], ["Ca", "4e", 0.2865, 0.5022, 0.7705], ["Ca", "4e", 0.3776, 0.0165, 0.0738], ["Nb", "4e", 0.1768, 0.5103, 0.3371], ["Nb", "4e", 0.3301, 0.5082, 0.1621], ["O", "4e", 0.0474, 0.7005, 0.7502], ["O", "4e", 0.1244, 0.616, 0.4246], ["O", "4e", 0.1714, 0.1699, 0.5515], ["O", "4e", 0.1995, 0.7019, 0.6291], ["O", "4e", 0.2232, 0.0926, 0.7342], ["O", "4e", 0.2636, 0.2096, 0.4026], ["O", "4e", 0.3798, 0.6778, 0.3989], ["O", "4e", 0.4435, 0.6183, 0.1066], ["O", "4e", 0.479, 0.2133, 0.2175]], "relaxed_in": "r²SCAN", "starting_structure": "a calculated one from the Materials Project"}, "ground_state": {"method": "r²SCAN", "program": "our DFT code", "energy_above_hull_meV_per_atom": 0, "magnetic_order": "none"}, "notes_on_the_results": {"notes": ["Charges from +1 to −3 were calculated, in a supercell of 120 atoms whose images lie 11.0 Å apart. There, at one mean-value k-point, away from Γ, VASP relaxed 20 defect structures with PBEsol, and then, with r²SCAN, the best at each charge that the defect held. A relaxation stops, often at its first step in the second functional, once it is predicted to gain under 4 meV more in the first or 8 meV in the second, and that gain is counted. One that runs out of steps may have up to 50 meV left. The size correction (after Kumagai and Oba) uses a static permittivity of 21 to 51 by axis. Of two sites it is on the one that is lowest at a charge of +1, by 0.04 eV in PBEsol. Its other charges were started only there, and on another site its levels may differ.", "VASP then ran DD-RSH-CAM on five of the defect's structures and on the perfect cell, with the atoms held. Those are the states that were stable in r²SCAN or might become so, and the hybrid hasn't tested any other charge. The valence-band top is the perfect cell's highest level, moved by r²SCAN's step from its k-point to the true top, and the gap of 6.3 eV is DD-RSH-CAM's by our DFT code. DD-RSH-CAM's share of exact exchange falls from 100% at short range to 24% at long range, which is the inverse of the crystal's electronic permittivity, and is half way between at 0.3 Å. Where a band edge is made of d levels whose shell isn't full, DD-RSH-CAM's gap can be far too wide: by 1 to 3 eV in the monoxides from MnO to NiO (Liu et al., 2020, J. Phys.: Condens. Matter 32, 015502). In our tests it is 0.7 eV too wide in TiO₂, whose shell is empty, and in LiCoO₂, whose cobalt has no moment, it is 6.5 eV where HSE06 gives 4.2.", "As the Fermi level rises through the gap, the defect's charge goes from +1 to 0, then −1, then −2. (+1/0) lies 4.61 eV above the valence-band top and 1.64 eV below the conduction-band bottom. (0/−1) lies 5.57 eV above the valence-band top and 0.68 eV below the conduction-band bottom. (−1/−2) lies 5.63 eV above the valence-band top and 0.62 eV below the conduction-band bottom.", "Counting from the valence-band top, the study from r²SCAN's energies, in HSE06's gap of 4.9 eV, has (+1/0) at 4.12 eV; (0/−1) at 4.42 eV; (−1/−2) at 4.60 eV. That puts (+1/0) 0.83 eV, (0/−1) 0.52 eV and (−1/−2) 0.35 eV below HSE06's conduction-band bottom.", "At a charge of +1, it has 6 O at 1.87 to 2.05 Å, where Nb had 6 O at 1.92 to 2.17 Å. At a charge of 0, with one unpaired electron and 82% of the atoms' spin on one W, it has 6 O at 1.89 to 2.08 Å, where Nb had 6 O at 1.92 to 2.17 Å. At a charge of −1, with two unpaired electrons and 71% of the atoms' spin on one W, it has 6 O at 1.93 to 2.05 Å, where Nb had 6 O at 1.92 to 2.17 Å. At a charge of −2, with three unpaired electrons and 58% of the atoms' spin on one W, it has 6 O at 1.97 to 2.07 Å, where Nb had 6 O at 1.92 to 2.17 Å.", "In DD-RSH-CAM some of the charge is in a band at a charge of −3, so that state is left out.", "At a charge of −1, DD-RSH-CAM leaves a force of 1.8 eV/Å, net of any in the perfect cell, on an atom, so that state might gain up to some tenths of an eV by relaxing.", "The charge −1 is stable by only 0.03 eV, which is within this method's error, so it may not be stable at all. In the study in r²SCAN, the last electron at a charge of −1 and −2 is bound hardly more deeply, if at all, than one that traps itself in the perfect crystal, which gains 0.40 eV with its self-interaction avoided. So it may belong or pass to the host, and those charges may not be stable."]}, "run_times": {"this_property": ["Our DFT code, r²SCAN DFPT permittivity and Born charges with their ground state (60 atoms, 16 k-points, further k-points of its own for the field's response): 57 s on 16 vCPUs (AMD EPYC).", "Our DFT code, RPA@r²SCAN dielectric matrix at one q-point with its ground state (60 atoms, 2 k-points, 3,198 empty bands, 100 eV screening cutoff): 6.8 min on 16 vCPUs (AMD EPYC).", "Our DFT code, DD-RSH-CAM single point (60 atoms, 8 k-points): 4.4 min on 32 vCPUs (AMD EPYC).", "Our DFT code, DD-RSH-CAM's screened stand-in single point with band energies (60 atoms, 8 k-points, bands at 4 k-points): 6.8 min on 32 vCPUs (AMD EPYC).", "Our DFT code, r²SCAN single point (60 atoms, 16 k-points): 16 s on 16 vCPUs (AMD EPYC).", "Our DFT code, HSE06 single point with band energies (60 atoms, 8 k-points, bands at 4 k-points): 5.8 min on 32 vCPUs (AMD EPYC).", "Our DFT code, r²SCAN single point with band energies (60 atoms, 30 k-points, bands at 4 k-points): 19 s on 16 vCPUs (AMD EPYC).", "Our DFT code, r²SCAN DFPT Γ-point phonons, permittivity and Born charges with their ground state (60 atoms, 16 k-points, further k-points of its own for the field's response): 6.7 min on 16 vCPUs (AMD EPYC).", "pydefect, finite-size charge corrections, 26 runs: 2 to 4 s each on 4 vCPUs (AMD EPYC), summing to 74 s.", "Its runs, timed or not, include those on the perfect crystal, and the semilocal search for the defect's structures."]}}